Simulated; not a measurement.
{"formula": "Cs2KCrBr6", "space_group": "Fm-3m", "property": "refractive index and optical absorption", "method": {"name": "r²SCAN+U+rVV10 by independent particles, moved to HSE06's gap, without excitons, local fields, phonons or spin–orbit coupling", "program": "dft", "known_error": "We have no test on magnets, and in our tests on 54 other crystals with direct gaps over 1.2 eV, it missed the refractive index measured below the gap by 3% on average."}, "notes": ["In a magnet one shift for all transitions is crude, and those within an ion's own shell, which colour many such crystals, are missing.", "The onsets share the error of HSE06's gap. In our tests on 44 magnetic insulators of 3d metals, HSE06 missed the measured gap, mostly an edge of absorption, by 0.7 eV on average, and was usually too wide.", "The remaining notes are on the crystal's structure and ground state.", "In our tests on five chlorides and bromides, the gap in r²SCAN with a U was up to 1.5 eV too narrow.", "r²SCAN+U+rVV10 can choose the wrong magnetic order, or give one to a crystal that really has none."], "caution": "Some of these results are doubtful; see the notes after them.", "values": {"refractive_index_at_long_wavelengths": 1.81, "electronic_permittivity": 3.28, "refractive_index_at_589_nm": 1.87, "abbe_number": 18, "onset_of_direct_absorption_at_1_per_μm_eV": 3.45, "onset_above_band_gap_eV": 0.25, "onset_of_direct_absorption_at_10_per_μm_eV": 3.69, "direct_absorption_at_589_nm_per_μm": 0, "efficiency_of_an_ideal_solar_cell_0.5_μm_thick_by_direct_absorption_percent": 1.4}, "structure": {"cell": {"a": 11.133}, "sites": [["Cs", "8c", 0.25, 0.25, 0.25], ["K", "4a", 0, 0, 0], ["Cr", "4b", 0.5, 0.5, 0.5], ["Br", "24e", 0.2744, 0, 0]], "relaxed_in": "r²SCAN+U+rVV10 (U = 1 eV on Cr)", "starting_structure": "a calculated one from the Alexandria database"}, "ground_state": {"method": "r²SCAN+U+rVV10", "program": "dft", "energy_above_hull_meV_per_atom": 20, "magnetic_order": "antiferromagnetic"}, "notes_on_the_results": {"notes": ["Every transition is moved up by 0.90 eV, which makes the least direct gap 3.22 eV, as in HSE06. That is also its band gap, to within 0.02 eV.", "The transition across r²SCAN+U+rVV10's least direct gap is forbidden or nearly so: its Kane energy 2|p|²/m is under 0.01 eV. The first transition at that point whose mean Kane energy is 1 eV or more lies 2.13 eV higher.", "The polarisations' onsets lie close together: their spread, from where one reaches 1 per μm to where all do, is 0.01 eV.", "Up to 10 eV, the mean ε₂, smoothed by 0.1 eV, has peaks of 2.2 at 3.8 eV, 5.3 at 5.6 eV, 2.6 at 7.2 eV and 4.6 at 8.4 eV.", "The order of its spins splits polarisations that the given structure makes alike, so the spread of the onsets is unsure, and the birefringence may owe something to that order.", "The remaining notes are on the crystal's structure and ground state.", "The spins lie 7.9 Å or more apart and hardly couple, so they would be paramagnetic at all but the lowest temperatures."]}, "run_times": {"this_property": ["HSE06 single point with band energies (20 atoms, 16 k-points, bands at 2 k-points, spin-polarised): 29 s on 16 vCPUs (AMD EPYC).", "r²SCAN+U+rVV10 single point with independent-particle optics (20 atoms, 64 k-points, 211 bands, k·p interpolation between the k-points, spin-polarised): 66 s on 16 vCPUs (Intel Xeon).", "r²SCAN+U+rVV10 single point with independent-particle optics (20 atoms, 64 k-points, 1 k-point for the optics, 50 empty bands, spin-polarised): 55 s on 16 vCPUs (Intel Xeon).", "Together these used 40 vCPU-minutes."]}}